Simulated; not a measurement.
{"formula": "MgAg4Au5", "space_group": "P4/mmm", "property": "plasma frequency and Fermi velocity", "method": {"name": "r²SCAN", "program": "The DFT code and BoltzTraP2 26.3.1", "known_error": "In our tests on 28 metals, its plasma frequencies missed the measured ones by 13% in the median and were mostly too high, most of all in the magnets Fe and FeSn, at 1.7 and 2.6 times the measured."}, "notes": ["BoltzTraP2 interpolated the bands from 735 irreducible k-points. The sums over the Fermi surface are at 300 K, without spin–orbit coupling. The plasma frequency is Drude's, unscreened. All electrons are taken to have one mean free path λ, which isn't calculated. Correlations that make electrons heavier are left out."], "values": {"plasma_frequency_eV": 7.35, "rms_fermi_velocity_1e5_m_per_s": 11.7, "resistivity_times_mean_free_path_1e-16_ohm_m2": 11.1, "lowest_plasma_frequency_eV": 7.12, "highest_plasma_frequency_eV": 7.79, "resistivity_times_mean_free_path_along_best_axis_1e-16_ohm_m2": 9.93, "resistivity_times_mean_free_path_along_worst_axis_1e-16_ohm_m2": 11.8}, "structure": {"cell": {"a": 3.468, "c": 14.594}, "sites": [["Mg", "1a", 0, 0, 0], ["Ag", "2g", 0, 0, 0.2007], ["Ag", "2g", 0, 0, 0.4002], ["Au", "1d", 0.5, 0.5, 0.5], ["Au", "2h", 0.5, 0.5, 0.0979], ["Au", "2h", 0.5, 0.5, 0.2997]], "relaxed_in": "r²SCAN", "starting_structure": "a calculated one from the Alexandria database"}, "ground_state": {"method": "r²SCAN", "program": "dft", "energy_above_hull_meV_per_atom": 35, "magnetic_order": "none"}, "notes_on_the_results": {"notes": ["The plasma frequency is 7.12 eV in the ab plane and 7.79 along c, with a root mean square of 7.35. On their own k-mesh, these sums have 0.27 states per eV and atom at the Fermi level.", "The resistivity times λ is 11.8 × 10⁻¹⁶ Ω m² in the ab plane and 9.93 along c, with a harmonic mean of 11.1."]}, "run_times": {"this_property": ["r²SCAN single point with band energies (10 atoms, 256 k-points, bands at 56 k-points): 28 s on 4 vCPUs (Intel Xeon).", "r²SCAN single point with band energies, 6 runs (10 atoms, 256 k-points): from 12 s (bands at 128 k-points) to 52 s (bands at 320 k-points) on 16 vCPUs, summing to 2.6 min.", "BoltzTraP2, band interpolation and Boltzmann transport, 4 runs (10 atoms): from 13 s (9 bands, 735 irreducible k-points) to 18 s (9 bands, 56 irreducible k-points) on 4 vCPUs (AMD EPYC), summing to 60 s.", "Together these used 48 vCPU-minutes."]}}